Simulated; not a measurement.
{"formula": "BaTeS2O8", "space_group": "C2/m", "property": "refractive index and optical absorption", "method": {"name": "r²SCAN by independent particles, moved to HSE06's gap, without excitons, local fields, phonons or spin–orbit coupling", "program": "dft", "known_error": "In our tests on 54 crystals with direct gaps over 1.2 eV, it missed the refractive index measured below the gap by 3% on average, while Abbe numbers were about a quarter too high, and absorption near the edge was often only half the measured."}, "notes": ["If p, d or f levels of Te form a band edge, spin–orbit coupling mixes them, which can brighten a weak or forbidden transition, though not one that parity forbids, and can shrink the spread between polarisations.", "The onsets share the error of HSE06's gap. In our tests on 150 semiconductors to which it gave 1 to 4 eV, HSE06 missed the measured gap by 0.3 eV on average, and was up to about 1 eV too narrow in ionic ones.", "Coordinates of k are in the reciprocal axes of the conventional cell.", "The remaining notes are on the crystal's structure and ground state.", "The gap in r²SCAN is typically 20 to 30% too narrow, by our tests."], "caution": "Some of these results are doubtful; see the notes after them.", "values": {"refractive_index_at_long_wavelengths": 1.82, "electronic_permittivity": 3.32, "refractive_index_at_589_nm": 1.86, "refractive_index_at_589_nm_by_polarisation": {"at 24° from c": 1.74, "along b": 1.92, "at 54° from a": 1.92}, "birefringence_at_long_wavelengths": 0.168, "birefringence_at_589_nm": 0.182, "abbe_number": 30, "onset_of_direct_absorption_at_1_per_μm_eV": 3.51, "onset_above_band_gap_eV": 0.05, "onset_of_direct_absorption_at_10_per_μm_eV": 5.42, "direct_absorption_at_589_nm_per_μm": 0, "efficiency_of_an_ideal_solar_cell_0.5_μm_thick_by_direct_absorption_percent": 1.2}, "structure": {"cell": {"a": 11.231, "b": 5.358, "c": 6.777, "beta": 119.8}, "sites": [["Ba", "2a", 0, 0, 0], ["Te", "2d", 0, 0.5, 0.5], ["S", "4i", 0.2058, 0, 0.6961], ["O", "4i", 0.1646, 0, 0.456], ["O", "4i", 0.3532, 0, 0.8507], ["O", "8j", 0.1434, 0.2216, 0.752]], "relaxed_in": "r²SCAN", "starting_structure": "a calculated one from the Alexandria database"}, "ground_state": {"method": "r²SCAN", "program": "dft", "energy_above_hull_meV_per_atom": 90, "magnetic_order": "none"}, "notes_on_the_results": {"notes": ["Every transition is moved up by 0.85 eV, which makes the least direct gap 3.51 eV, as in HSE06. The band gap in HSE06 is 3.46 eV, and without phonons nothing is absorbed between the two.", "The transition across r²SCAN's least direct gap, at a point near k = (0, 0.53, 0), is weak: its Kane energy 2|p|²/m is 0.15 eV, as a mean over polarisations. The first transition at that point whose mean Kane energy is 1 eV or more lies 1.96 eV higher.", "Some polarisation reaches 1 per μm at 3.51 eV, but from 4.58 to 5.37 eV none does, and only at 5.93 eV do they all. The first polarisation lies at 4° from a and the last at 24° from c, 40° apart. In between, the strongest absorption falls back to 0.00 per μm, at 5.26 eV.", "Up to 11 eV, the mean ε₂, smoothed by 0.1 eV, has 6 peaks, of which the lowest in energy and the most prominent are 0.43 at 3.7 eV, 2.9 at 6.8 eV, 2.8 at 7.8 eV and 2.7 at 9.1 eV.", "Spin–orbit coupling, which is left out, widens the least direct gap by 0.06 eV, and may move the onsets by as much.", "A weaker band lies below the main absorption, and the onset at 1 per μm may be either's."]}, "run_times": {"this_property": ["HSE06 single point with band energies (12 atoms, 60 k-points, bands at 8 k-points): 24 s on 16 vCPUs (AMD EPYC).", "r²SCAN single point with independent-particle optics (12 atoms, 96 k-points, 48-point k-mesh for the optics, 86 bands, k·p interpolation between the k-points): 41 s on 4 vCPUs (AMD EPYC).", "r²SCAN single point with independent-particle optics (12 atoms, 96 k-points, 1 k-point for the optics, 25 empty bands): 14 s on 4 vCPUs (AMD EPYC).", "Together these used 10 vCPU-minutes."]}}